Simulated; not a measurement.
{"formula": "TbO2", "space_group": "Fm-3m", "property": "relaxed structure and ground state", "method": {"name": "PBE+U (U = 5 eV on Tb)", "program": "dft", "in_general": "The crystal is relaxed with density functional theory in a plane-wave PAW code, using PBE+U, with spin. That is PBE, a GGA functional, with Dudarev's U of 5 eV on Sm, 5 eV on Tb and 5 eV on Tm. DFT starts from a learned potential's guess (PET-MAD or PET-OMat) where that lies near the starting structure, and from the starting structure too where the guess goes far. A few collinear magnetic orders are tried wherever a moment survives, and the relaxation keeps the starting symmetry unless such an order, or an order of the orbitals, lowers it. All this is at 0 K, for perfectly ordered crystals, without zero-point energy, spin–orbit coupling or long-range dispersion forces.", "caveats": ["The U of 5 eV was chosen here among published values, partly by the measured gaps of the lanthanides' sesquioxides, of which this crystal isn't one.", "Its ground states have the 4f electrons of Tb in the valence, without multiplets, so a moment is a spin moment alone."]}, "caution": "Some of these results are doubtful; see the notes after them.", "structure": {"cell": {"a": 5.394}, "sites": [["Tb", "4a", 0, 0, 0], ["O", "8c", 0.25, 0.25, 0.25]], "relaxed_in": "PBE+U (U = 5 eV on Tb)", "starting_structure": "a calculated one from the Materials Project", "before_relaxation": {"space_group": "Fm-3m", "cell": {"a": 5.472}, "sites": [["Tb", "4a", 0, 0, 0], ["O", "8c", 0.25, 0.25, 0.25]]}}, "values": {"volume_Å3_per_atom": 13.08, "density_g_per_cm3": 8.08, "formation_energy_eV_per_atom": -2.645, "band_gap_eV": 0.0, "magnetic_order": "antiferromagnetic", "net_spin_moment_μB_per_formula_unit": 0.0, "largest_atomic_spin_moment_μB": 6.18}, "notes_on_the_results": {"notes": ["Relaxed TbO₂: space group Fm-3m, 3 atoms in the primitive cell, 13.08 Å³ per atom, 8.08 g/cm³", "Neighbours: Tb has 8 O at 2.34 Å [TbO₈ cube]. O has 4 Tb at 2.34 Å. The shortest Tb–Tb distance is 3.81 Å.", "Formation energy: −2.645 eV per atom, from hcp Tb (space group P6_3/mmc, ferromagnetic in PBE+U) and O₂ molecules.", "Tb's 4f electrons are in the valence, without spin–orbit coupling or multiplets, so its moment is a spin moment alone.", "Magnetism: antiferromagnetic, with no net moment. Spins are opposed in half of the Tb–Tb pairs at 3.81 Å and in all at 5.39 Å. The spins form alternating (111) layers, 3.1 Å apart. The moments within atomic spheres, whose radii are about 0.4 of each atom's shortest bond and so grow with it, are Tb ±6.18, O ±0.11 μB.", "This is the lowest state found from 13 collinear starts. On the structure relaxed from parallel spins, rougher runs with fewer k-points give the states these energies in meV per Tb, by the share of Tb–Tb pairs that are opposed: this order (half at 3.82 Å and all at 5.40 Å), −26; 2/3 at 3.82 Å and none at 5.40 Å, −13.3; 2/3 at 3.82 Å and 1/3 at 5.40 Å, −12.8; 1/3 at 3.82 Å and 1/3 at 5.40 Å, −12.1; parallel, 0. With each relaxed and with the full k-points, this state lies 27 meV per Tb below parallel spins.", "This order strains the crystal by up to 0.3%, which is averaged out in the structure above.", "Occupations of the f shells' natural orbitals, out of 1 for each spin, with U = 5 eV on Tb: Tb, majority 0.99 × 7 and minority 0.73, 0.02 × 3, 0.01 × 3.", "These electrons may settle in several states, and this is the lowest that a search found in this cell.", "Band gap (PBE+U): none, so it is a metal. The density of states at the Fermi level, averaged over about 0.1 eV, is 0.99 per eV per atom."], "on_the_method": {"caveats": ["By its 4f occupations, its ground state is partly or mostly Tb³⁺ with holes in the O bands, and not the Tb⁴⁺ that the formula implies."]}}, "run_times": {"this_calculation": ["The learned potential PET-OMat, first guess at the structure, which DFT may not use (3 atoms): 10 s on 4 vCPUs (Intel Xeon).", "PBE+U single point, 24 runs (spin-polarised): from 2 s (3 atoms, 7×7×7 k-mesh, light settings) to 29 s (6 atoms, 1,323 k-points) on 4 vCPUs (Intel Xeon), summing to 4.0 min.", "PBE+U search for the lowest filling of the orbitals, 2 runs (spin-polarised, light settings): 3 s (3 atoms, 4×4×4 k-mesh) and 8 s (6 atoms, 32 k-points) on 4 vCPUs (Intel Xeon).", "PBE+U relaxation, 2 runs (3 atoms, spin-polarised): 14 s (1,024 k-points, 4 steps) and 29 s (17×17×17 k-mesh, 3 steps) on 4 vCPUs (Intel Xeon).", "PBE+U relaxation (6 atoms, 1,323 k-points, spin-polarised, 5 steps): 24 s on 16 vCPUs (Intel Xeon).", "PBE+U single point with band energies (6 atoms, 1,323 k-points, bands at 300 k-points, spin-polarised): 7 s on 16 vCPUs (AMD EPYC).", "Together these used 28 vCPU-minutes."]}}